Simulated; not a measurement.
{"material": "amorphous SiO₂/largely crystalline HfO₂ with an oxide layer of 50% Li and 50% Lu", "family": "dipole layers between amorphous silica and largely crystalline hafnia", "design": {"dopant": "Li", "codopant": "Lu", "share": 50}, "added_cations_1e14_per_cm2": {"Li": 3.63, "Lu": 3.63}, "method": "Learned potentials made this structure. NEP89 quenched the two films, and PET-MAD relaxed them, and then, with every mass set to 25 u, melted the middle of the stack at 5000 K, held it at 3200 K for 4.5 ps, cooled it to 1400 K in 9 ps and then to 100 K, and relaxed it. r²SCAN at 500 eV (PAW, Γ point, dipole correction) then relaxed it for up to 12 steps, towards 0.12 eV/Å. Atoms tagged 0 stayed where the potentials put them, and those tagged 2 moved as one body. The undoped stacks' and crystalline oxides' values were calculated beforehand in the DFT code, with the same PAW files. A threshold shift is the vacuum step of a blank, which is the same stack with a layer of HfO₂, less this stack's.", "check_against_measurements": "This method missed its check: for six elements, differences between mean shifts were 0.32 V off, where 0.25 was allowed and predicting no change gives 0.44. That supports a large change's direction, and not its size. The other quantities are unchecked. No measured shift was compared for Li. No measured shift was compared for Lu.", "limits": "There is no silicon channel, gate metal or fixed charge, and the layer was put at the interface by hand. The potentials have no explicit long-range electrostatics. PET-MAD's energies favour large dipoles more than r²SCAN's do, so it probably exaggerates differences between layers. The slab's free faces can set its gap. The melt's height is fixed by an assumed volume for each oxide, which the added thickness mostly repeats.", "note": "This is one small glass. Its step scatters from glass to glass by 0.6 to 1.2 V, depending on the layer, so only the mean of many is a prediction. A state's shares are as the DFT code divides it among the atoms, and another division would give other shares.", "zero_of_the_shifts": "The blank only adds HfO₂ to HfO₂, which should shift nothing, yet its vacuum step lies 0.26 ± 0.05 V from that of the stack with no layer, for an unknown cause. So the zero of these shifts is unsure by about that much, and those from the blank were mostly more negative than the measured ones.", "threshold_shift_of_all_cells_V": {"mean": -0.632, "standard_error": 0.084, "cells": 128, "mean_from_the_stack_with_no_layer": -0.367}, "r2SCAN": {"vacuum_step_hafnia_less_silica_eV": -0.219, "slab_gap_eV": 3.621, "highest_filled_state_shares": {"O": 0.84, "Si": 0.01, "Hf": 0.01, "Lu": 0.12, "Li": 0.02}, "lowest_empty_state_shares": {"O": 0.65, "Si": 0.3, "Hf": 0.02, "Lu": 0.01, "Li": 0.02}, "threshold_shift_V": -1.37, "largest_force_left_eV_per_angstrom": 0.102, "dopants": {"Li": {"effective_coordination_number": 3.02, "oxygen_bond_angstrom": 1.885, "share_of_its_oxygens_on_Si": 0.54, "share_of_its_oxygens_on_Hf": 0.38}, "Lu": {"effective_coordination_number": 5.34, "oxygen_bond_angstrom": 2.166, "share_of_its_oxygens_on_Si": 0.39, "share_of_its_oxygens_on_Hf": 0.56}}, "Si_O_Si_bridges": 42, "oxygens_on_one_Si": 11, "O_O_bonds": 0}, "structure_from_the_learned_potentials": {"cell_angstrom": [10.5, 10.5, 28.0], "elements": "O Si O O Si O O O O O O O Si Si O O Si Si O O Si O O O O O O Si Si O Si Si O Si Si Si O Si O O O Si Si O O O O O Si Si O O Si Si O O O O O O Si O O O O Si O O O O Si O O O O Hf O O Hf O O O O O O O Hf O O O O O O Hf O O O O Hf O O O Hf Hf O O Hf Hf O O O O O O O O Hf O Hf O Hf Hf O Hf O Hf O Hf O Hf Hf O Hf O O Hf O Hf Hf O O Hf O Hf O O Lu O O Lu O Li O Li Lu Li O O Lu Li", "tags": "1110101000100111000001001001111110110001010111110001001000010100101100101222221122111122212121221122121111222111111212221222212121112121222112111111111111111111", "positions_angstrom": [[3.398, 5.286, 10.422], [2.79, 8.869, 12.203], [1.104, 3.494, 12.158], [10.174, 3.996, 5.211], [6.098, 2.104, 11.674], [6.128, 1.006, 5.688], [5.551, 0.772, 12.45], [4.032, 7.667, 8.312], [0.287, 7.834, 7.526], [8.171, 8.088, 7.876], [5.297, 0.035, 14.878], [9.475, 1.37, 5.602], [5.433, 10.312, 6.583], [2.958, 4.244, 9.417], [10.436, 7.024, 11.708], [10.229, 1.85, 10.633], [9.619, 8.668, 8.276], [2.504, 10.096, 6.844], [2.319, 4.42, 5.589], [2.261, 8.677, 6.042], [0.765, 8.012, 5.982], [6.946, 6.856, 10.059], [1.303, 0.606, 6.472], [10.314, 9.224, 5.371], [9.861, 8.707, 9.844], [5.412, 8.695, 6.265], [7.575, 3.194, 5.512], [5.076, 4.596, 13.364], [4.435, 0.626, 13.68], [5.384, 3.363, 12.317], [6.793, 6.836, 11.767], [8.757, 1.229, 10.906], [10.278, 4.292, 9.825], [4.936, 7.294, 7.008], [9.511, 6.886, 13.074], [0.621, 3.179, 10.672], [6.409, 2.52, 7.815], [6.594, 1.3, 8.876], [6.242, 6.45, 7.455], [1.991, 3.016, 9.719], [8.523, 5.543, 8.434], [0.539, 8.15, 10.783], [10.264, 0.127, 6.256], [8.052, 0.997, 9.447], [3.459, 4.801, 13.569], [3.616, 1.956, 13.994], [8.141, 6.22, 12.463], [3.39, 10.037, 13.092], [9.132, 2.937, 5.919], [0.816, 5.0, 5.843], [6.099, 10.469, 8.066], [1.747, 7.639, 9.798], [6.217, 2.586, 6.19], [9.75, 4.507, 8.308], [6.483, 8.326, 12.3], [9.269, 3.171, 7.523], [0.504, 5.069, 7.441], [4.152, 6.164, 6.131], [0.719, 6.55, 5.278], [3.705, 8.903, 10.756], [3.755, 4.588, 6.362], [5.578, 5.866, 12.39], [2.544, 9.824, 8.436], [3.454, 4.271, 7.926], [8.905, 10.44, 11.779], [7.463, 6.754, 8.448], [7.711, 2.271, 11.666], [5.642, 1.737, 10.13], [3.888, 0.28, 6.442], [4.923, 3.544, 5.863], [3.031, 8.499, 9.291], [9.679, 10.195, 7.718], [1.84, 6.512, 16.686], [2.893, 2.41, 20.769], [0.168, 2.402, 20.964], [4.297, 7.652, 21.259], [2.926, 0.654, 22.72], [8.177, 0.654, 22.721], [0.271, 3.985, 17.114], [4.122, 0.644, 19.1], [0.161, 5.899, 20.968], [8.171, 4.153, 22.735], [4.06, 4.142, 19.138], [6.86, 0.588, 18.752], [1.441, 9.435, 17.072], [9.103, 8.286, 13.8], [9.544, 4.149, 21.26], [2.921, 4.151, 22.73], [0.487, 0.647, 22.779], [6.97, 7.438, 18.439], [2.885, 5.896, 20.772], [1.442, 2.213, 17.126], [8.135, 5.897, 20.774], [8.266, 5.846, 18.674], [8.144, 2.413, 20.774], [0.168, 9.397, 20.96], [5.734, 4.32, 14.822], [6.807, 9.395, 16.872], [1.635, 2.402, 22.352], [8.174, 7.65, 22.725], [1.615, 7.618, 18.972], [5.733, 7.657, 22.789], [5.455, 7.732, 17.077], [0.265, 0.606, 17.536], [1.637, 4.315, 18.506], [9.324, 4.038, 19.098], [4.297, 4.153, 21.259], [6.886, 2.405, 22.356], [5.414, 9.401, 20.968], [10.461, 6.101, 14.082], [9.354, 0.671, 19.043], [9.699, 5.851, 17.201], [9.407, 7.664, 19.106], [1.6, 0.614, 19.013], [6.928, 4.407, 18.181], [0.483, 7.65, 22.784], [5.453, 4.012, 16.79], [5.737, 0.653, 22.782], [9.549, 7.648, 21.256], [5.73, 4.153, 22.788], [8.075, 9.359, 18.464], [4.303, 0.655, 21.256], [2.922, 7.65, 22.727], [6.881, 5.902, 22.36], [5.418, 2.406, 20.967], [7.966, 2.386, 18.519], [5.411, 5.905, 20.973], [2.761, 9.388, 18.653], [2.892, 9.4, 20.771], [2.973, 5.937, 18.568], [0.322, 7.678, 17.486], [4.49, 5.829, 17.141], [1.634, 9.397, 22.352], [9.418, 2.362, 17.031], [8.144, 9.4, 20.772], [2.849, 2.43, 18.626], [0.48, 4.149, 22.786], [9.554, 0.649, 21.254], [6.884, 9.402, 22.354], [6.786, 2.357, 16.787], [8.251, 0.29, 14.674], [1.63, 5.897, 22.356], [4.155, 7.667, 19.131], [1.814, 2.806, 13.919], [6.002, 7.409, 15.294], [4.205, 9.334, 17.236], [1.969, 6.099, 14.571], [9.525, 9.351, 17.112], [1.246, 9.293, 11.748], [5.435, 0.658, 16.948], [2.74, 7.476, 12.965], [3.61, 6.105, 12.005], [0.704, 1.305, 14.252], [8.155, 1.86, 15.524], [9.868, 10.298, 13.588], [5.487, 9.861, 19.215], [1.235, 4.114, 15.323], [4.153, 2.513, 17.039], [7.017, 9.052, 14.411], [5.551, 9.563, 11.359]]}, "structure_after_r2SCAN": {"cell_angstrom": [10.5, 10.5, 28.0], "elements": "O Si O O Si O O O O O O O Si Si O O Si Si O O Si O O O O O O Si Si O Si Si O Si Si Si O Si O O O Si Si O O O O O Si Si O O Si Si O O O O O O Si O O O O Si O O O O Si O O O O Hf O O Hf O O O O O O O Hf O O O O O O Hf O O O O Hf O O O Hf Hf O O Hf Hf O O O O O O O O Hf O Hf O Hf Hf O Hf O Hf O Hf O Hf Hf O Hf O O Hf O Hf Hf O O Hf O Hf O O Lu O O Lu O Li O Li Lu Li O O Lu Li", "tags": "1110101000100111000001001001111110110001010111110001001000010100101100101222221122111122212121221122121111222111111212221222212121112121222112111111111111111111", "positions_angstrom": [[3.392, 5.342, 10.386], [2.867, 8.881, 12.127], [1.042, 3.12, 12.18], [10.174, 3.996, 5.211], [6.206, 2.105, 11.603], [6.128, 1.006, 5.688], [5.614, 0.739, 12.281], [4.032, 7.667, 8.312], [0.287, 7.834, 7.526], [8.171, 8.088, 7.876], [5.475, 0.077, 14.682], [9.475, 1.37, 5.602], [5.433, 10.312, 6.583], [2.99, 4.246, 9.426], [10.529, 6.965, 11.63], [10.257, 1.774, 10.333], [9.619, 8.668, 8.276], [2.504, 10.096, 6.844], [2.319, 4.42, 5.589], [2.261, 8.677, 6.042], [0.765, 8.012, 5.982], [6.951, 6.843, 10.012], [1.303, 0.606, 6.472], [10.314, 9.224, 5.371], [9.883, 8.686, 9.837], [5.412, 8.695, 6.265], [7.575, 3.194, 5.512], [5.252, 4.61, 13.291], [4.539, 0.622, 13.539], [5.56, 3.374, 12.26], [6.876, 6.852, 11.697], [8.84, 1.156, 10.809], [10.324, 4.26, 9.819], [4.936, 7.294, 7.008], [9.586, 6.877, 12.985], [0.643, 3.073, 10.618], [6.409, 2.52, 7.815], [6.594, 1.3, 8.876], [6.242, 6.45, 7.455], [2.06, 3.0, 9.746], [8.523, 5.543, 8.434], [0.586, 8.138, 10.746], [10.264, 0.127, 6.256], [8.019, 0.864, 9.428], [3.643, 4.79, 13.438], [3.725, 1.959, 13.826], [8.223, 6.218, 12.368], [3.442, 10.042, 13.038], [9.132, 2.937, 5.919], [0.816, 5.0, 5.843], [6.099, 10.469, 8.066], [1.78, 7.636, 9.757], [6.217, 2.586, 6.19], [9.75, 4.507, 8.308], [6.573, 8.369, 12.124], [9.269, 3.171, 7.523], [0.504, 5.069, 7.441], [4.152, 6.164, 6.131], [0.719, 6.55, 5.278], [3.759, 8.946, 10.688], [3.755, 4.588, 6.362], [5.685, 5.879, 12.29], [2.544, 9.824, 8.436], [3.454, 4.271, 7.926], [9.114, 10.417, 11.712], [7.463, 6.754, 8.448], [7.823, 2.216, 11.572], [5.661, 1.823, 10.081], [3.888, 0.28, 6.442], [4.923, 3.544, 5.863], [3.045, 8.507, 9.266], [9.679, 10.195, 7.718], [2.183, 6.392, 16.407], [3.408, 2.406, 20.366], [0.682, 2.398, 20.56], [4.812, 7.647, 20.856], [3.44, 0.649, 22.317], [8.692, 0.65, 22.317], [0.604, 4.036, 16.933], [4.613, 0.598, 18.714], [0.676, 5.894, 20.565], [8.686, 4.148, 22.331], [4.595, 4.118, 18.687], [7.343, 0.566, 18.442], [1.858, 9.38, 16.653], [9.172, 8.306, 13.629], [10.059, 4.145, 20.856], [3.436, 4.146, 22.326], [1.001, 0.643, 22.375], [7.413, 7.45, 18.072], [3.4, 5.892, 20.368], [1.858, 2.332, 16.701], [8.649, 5.892, 20.37], [8.657, 5.879, 18.311], [8.659, 2.408, 20.37], [0.683, 9.392, 20.557], [5.982, 4.345, 14.696], [7.174, 9.397, 16.541], [2.15, 2.397, 21.948], [8.689, 7.645, 22.321], [2.062, 7.633, 18.599], [6.248, 7.652, 22.386], [5.84, 7.721, 16.744], [0.72, 0.627, 16.926], [2.099, 4.293, 18.25], [9.819, 4.047, 18.714], [4.812, 4.149, 20.855], [7.401, 2.4, 21.953], [5.929, 9.397, 20.564], [10.548, 6.175, 14.024], [9.858, 0.658, 18.563], [10.067, 5.884, 16.862], [9.866, 7.713, 18.718], [2.074, 0.645, 18.465], [7.368, 4.412, 17.943], [0.998, 7.646, 22.38], [5.781, 4.007, 16.688], [6.252, 0.649, 22.378], [10.064, 7.643, 20.853], [6.245, 4.148, 22.384], [8.545, 9.394, 18.051], [4.818, 0.65, 20.852], [3.437, 7.645, 22.323], [7.396, 5.898, 21.956], [5.933, 2.401, 20.563], [8.427, 2.353, 18.171], [5.925, 5.9, 20.569], [3.184, 9.399, 18.252], [3.406, 9.396, 20.367], [3.37, 5.957, 18.211], [0.722, 7.692, 17.128], [4.86, 5.869, 16.813], [2.149, 9.393, 21.948], [9.8, 2.423, 16.646], [8.658, 9.396, 20.368], [3.236, 2.43, 18.234], [0.995, 4.144, 22.382], [10.069, 0.645, 20.85], [7.399, 9.397, 21.95], [7.144, 2.39, 16.549], [8.412, 0.417, 14.43], [2.145, 5.892, 21.952], [4.629, 7.676, 18.757], [1.864, 2.59, 13.965], [6.296, 7.412, 14.937], [4.576, 9.29, 16.836], [2.112, 6.024, 14.319], [9.929, 9.339, 16.615], [1.306, 9.284, 11.705], [5.829, 0.677, 16.725], [2.864, 7.465, 12.82], [3.81, 6.126, 11.92], [0.91, 1.017, 14.614], [8.434, 2.041, 15.203], [10.048, 10.225, 13.548], [5.94, 9.694, 18.82], [1.29, 4.13, 14.997], [4.51, 2.463, 16.679], [7.154, 9.16, 14.154], [5.615, 9.56, 11.165]]}, "run_times": ["melt and quench of 2 cells with the learned potential PET-MAD, 64 runs (160 atoms): 1,886 to 5,383 s each on 4 vCPUs (AMD EPYC, Intel Xeon).", "r²SCAN relaxation, 128 runs (160 atoms): 102 to 1,441 s each on 16 vCPUs (AMD EPYC, Intel Xeon).", "HSE06 single point, 4 runs (160 atoms): 375 to 519 s each on 16 vCPUs (AMD EPYC)."]}